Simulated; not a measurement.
{"formula": "SrMgGa", "space_group": "C2/m", "property": "electric field gradients and quadrupole couplings", "method": {"name": "r²SCAN", "program": "dft", "known_error": "In our tests on 74 crystals, 83 quadrupole couplings of various elements lay typically 10% from the measured ones, and within 25% four times in five, though small ones can be far off."}, "notes": ["The gradients are for atoms at rest. Vzz is the tensor's principal value of largest size. A coupling is the size of eQVzz/h, for the isotope's tabulated quadrupole moment Q (Stone, IAEA, INDC(NDS)-0833, 2021)."], "caution": "Some of these results are doubtful; see the notes after them.", "values": {"sites": {"Sr": {"Vzz_1e21_V_per_m2": 3.89, "asymmetry": 0.37, "isotope": "87Sr", "quadrupole_coupling_size_MHz": 28.7, "highest_NQR_line_MHz": 4.72}, "Mg": {"Vzz_1e21_V_per_m2": 0.81, "asymmetry": 0.9, "isotope": "25Mg", "quadrupole_coupling_size_MHz": 3.9, "highest_NQR_line_MHz": 1.05}, "Ga": {"Vzz_1e21_V_per_m2": -2.43, "asymmetry": 0.65, "Vzz_axis": "along b", "isotope": "69Ga", "quadrupole_coupling_size_MHz": 10.1, "highest_NQR_line_MHz": 5.38}}}, "structure": {"cell": {"a": 11.625, "b": 4.696, "c": 7.983, "beta": 129.74}, "sites": [["Sr", "4i", 0.0687, 0, 0.3197], ["Mg", "4i", 0.307, 0, 0.9115], ["Ga", "4i", 0.36, 0, 0.3164]], "relaxed_in": "r²SCAN", "starting_structure": "a calculated one, made by putting other elements into a structure from the Materials Project or the Crystallography Open Database and relaxing it with the learned potential PET-OMat"}, "ground_state": {"method": "r²SCAN", "program": "dft", "energy_above_hull_meV_per_atom": 35, "magnetic_order": "none"}, "notes_on_the_results": {"notes": ["By Löwdin's projections, Ga's p orbital along the axis of Vzz holds 1.04 electrons, and the two across it 0.93 each on average. These counts move charge from anions to cations, so they compare only between sites with like neighbours, and to about 0.03 electron. In our tests an imbalance of under 0.2 electron followed the gradient poorly.", "At Sr and Mg, a coarser mesh of k-points may change the gradient by up to a quarter, or by 0.04 × 10²¹ V/m² where it is small.", "Where the asymmetry is near 1, Vzz's sign and axis say little.", "The remaining notes are on the crystal's structure and ground state.", "The crystal lies 35 meV per atom above another structure of this formula, one from Alexandria in space group P4/nmm."]}, "run_times": {"this_property": ["r²SCAN single point with electric field gradients, 2 runs (6 atoms): 13 s (1,176 k-points) and 21 s (2,376 k-points) on 16 vCPUs (AMD EPYC).", "r²SCAN single point (6 atoms, 576 k-points): 33 s on 4 vCPUs (AMD EPYC).", "Together these used 11 vCPU-minutes."]}}